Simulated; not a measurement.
{"material": "amorphous SiO₂/largely crystalline HfO₂ with an oxide layer of 50% Gd and 50% P", "family": "dipole layers between amorphous silica and largely crystalline hafnia", "design": {"dopant": "P", "codopant": "Gd", "share": 50}, "added_cations_1e14_per_cm2": {"Gd": 3.63, "P": 3.63}, "method": "Learned potentials made this structure. NEP89 quenched the two films, and PET-MAD relaxed them, and then, with every mass set to 25 u, melted the middle of the stack at 5000 K, held it at 3200 K for 4.5 ps, cooled it to 1400 K in 9 ps and then to 100 K, and relaxed it. r²SCAN in VASP at 420 eV (PAW, Γ point, dipole correction) then relaxed it for up to 12 steps, towards 0.12 eV/Å. Atoms tagged 0 stayed where the potentials put them, and those tagged 2 moved as one body. A threshold shift is the vacuum step of a blank, which is the same stack with a layer of HfO₂, less this stack's. The learned potential is poor for open 4f shells, so it melted Y in place of Gd, and only the DFT relaxation tells the two apart. There Gd is trivalent, with its 4f electrons held in the core, so their levels are left out of the gap. In trials with P alone, no chain of bonds joined the silica to the hafnia in 3 of 16 cells. The shift of such a cell is that of two separate faces with the oxide between them, and not of a bonded gate stack. Our DFT code has no PAW file of Eu, Gd or Yb with 4f in the core, so VASP calculated these cells. The undoped ones are our DFT code's.", "check_against_measurements": "This method missed its check: for six elements, differences between mean shifts were 0.32 V off, where 0.25 was allowed and predicting no change gives 0.44. That supports a large change's direction, and not its size. The other quantities are unchecked. Measured with Gd alone, in other stacks: about −0.35 V from a cap of unknown dose, though +0.11 V without the gate's silicon overlayer (Caraveo-Frescas et al., Applied Physics Letters, 2012). No measured shift was compared for P.", "limits": "There is no silicon channel, gate metal or fixed charge, and the layer was put at the interface by hand. The potentials have no explicit long-range electrostatics. PET-MAD's energies favour large dipoles more than r²SCAN's do, so it probably exaggerates differences between layers. The slab's free faces can set its gap. The melt's height is fixed by an assumed volume for each oxide, which the added thickness mostly repeats.", "note": "This is one small glass. Its step scatters from glass to glass by 0.6 to 1.2 V, depending on the layer, so only the mean of many is a prediction. A state's shares are of its weight inside VASP's PAW spheres, and another division would give other shares.", "zero_of_the_shifts": "The blank only adds HfO₂ to HfO₂, which should shift nothing, yet its vacuum step lies 0.26 ± 0.05 V from that of the stack with no layer, for an unknown cause. So the zero of these shifts is unsure by about that much, and those from the blank were mostly more negative than the measured ones.", "threshold_shift_of_all_cells_V": {"mean": -0.364, "standard_error": 0.089, "cells": 127, "mean_from_the_stack_with_no_layer": -0.092}, "r2SCAN": {"vacuum_step_hafnia_less_silica_eV": -2.369, "slab_gap_eV": 3.653, "highest_filled_state_shares": {"O": 0.96, "Si": 0.01, "Hf": 0.0, "Gd": 0.03, "P": 0.0}, "lowest_empty_state_shares": {"O": 0.14, "Si": 0.0, "Hf": 0.86, "Gd": 0.0, "P": 0.0}, "threshold_shift_V": 0.776, "largest_force_left_eV_per_angstrom": 0.105, "dopants": {"Gd": {"effective_coordination_number": 4.61, "oxygen_bond_angstrom": 2.252, "share_of_its_oxygens_on_Si": 0.48, "share_of_its_oxygens_on_Hf": 0.38}, "P": {"effective_coordination_number": 3.84, "oxygen_bond_angstrom": 1.538, "share_of_its_oxygens_on_Si": 0.13, "share_of_its_oxygens_on_Hf": 0.53}}, "Si_O_Si_bridges": 43, "oxygens_on_one_Si": 10, "O_O_bonds": 0}, "structure_from_the_learned_potentials": {"cell_angstrom": [10.5, 10.5, 30.0], "elements": "O O O Si O O Si O O Si Si Si O O Si Si O Si O Si O Si Si Si O O Si O Si O O O Si Si O O Si O O Si O O Si O O O O O O O O O O Si O Si Si O O Si O O O O O O O O Si O O O O O O O Hf Hf Hf Hf Hf Hf O Hf O Hf O O O O Hf O Hf O O O Hf O O Hf O O O O O O Hf Hf O O O O Hf Hf O O O O O O O O O O Hf O O O O O Hf Hf Hf Hf O Hf O Hf O O O O O Hf Gd Gd O O O O P O O O O O P P P O O O O O O Gd O Gd", "tags": "100100001000001110111101111100100010100001000010111100110001100001110101211222212111111212221122221122111111212121212111212221212211222212121221111111111111111111111111", "positions_angstrom": [[1.226, 10.43, 13.028], [1.394, 6.51, 7.583], [8.62, 4.161, 5.326], [0.603, 6.773, 11.254], [8.257, 10.079, 8.866], [5.277, 7.773, 5.798], [3.845, 8.242, 6.366], [9.301, 0.424, 6.764], [5.6, 8.611, 12.856], [4.896, 7.31, 9.076], [1.675, 0.043, 8.952], [8.517, 4.153, 8.454], [9.757, 8.275, 7.497], [2.667, 0.768, 7.914], [8.523, 0.064, 10.475], [7.478, 3.031, 10.848], [6.994, 3.641, 12.268], [6.628, 7.547, 6.652], [4.383, 5.965, 9.835], [1.037, 0.545, 11.557], [3.916, 2.103, 9.968], [6.478, 8.356, 11.501], [4.367, 3.67, 6.369], [4.363, 7.726, 13.428], [10.068, 0.022, 11.023], [10.266, 5.572, 11.871], [2.087, 4.683, 15.824], [0.527, 8.019, 12.299], [2.022, 5.938, 6.201], [6.277, 7.185, 8.218], [7.506, 9.608, 11.283], [3.202, 4.806, 6.234], [3.911, 0.792, 6.904], [8.727, 9.536, 7.415], [6.382, 2.707, 9.743], [3.847, 7.892, 7.97], [1.436, 8.844, 13.381], [3.892, 2.138, 5.946], [4.679, 3.568, 7.958], [0.535, 7.675, 8.304], [0.061, 2.708, 6.495], [3.143, 4.341, 14.722], [7.195, 4.681, 5.996], [7.486, 8.92, 6.584], [1.434, 8.998, 8.548], [0.747, 5.16, 5.484], [1.064, 8.556, 14.906], [3.81, 9.864, 6.123], [0.042, 7.154, 9.76], [8.207, 1.602, 10.956], [7.312, 7.001, 11.708], [4.03, 1.923, 12.656], [7.202, 4.192, 7.534], [10.064, 4.243, 6.145], [5.357, 8.312, 10.277], [3.587, 5.707, 11.248], [5.148, 2.332, 8.886], [7.341, 6.294, 5.935], [0.371, 0.977, 8.75], [3.216, 2.488, 11.383], [2.105, 10.423, 10.486], [2.702, 7.331, 5.611], [9.688, 4.899, 7.597], [8.979, 2.593, 8.57], [5.714, 4.137, 5.518], [2.166, 6.394, 11.048], [3.454, 4.122, 11.562], [8.252, 4.347, 10.085], [9.943, 1.676, 7.619], [4.368, 6.278, 12.574], [5.21, 1.019, 7.9], [4.995, 1.688, 18.485], [9.977, 0.872, 24.674], [9.983, 9.618, 21.001], [4.762, 4.386, 19.009], [1.228, 3.265, 22.658], [2.981, 4.683, 23.139], [1.228, 2.02, 24.246], [8.234, 7.265, 24.249], [9.864, 5.554, 19.292], [6.48, 4.684, 23.139], [8.197, 2.974, 20.54], [4.809, 6.891, 18.796], [8.268, 8.194, 20.633], [6.419, 7.08, 20.785], [3.047, 10.271, 18.62], [6.503, 9.623, 21.049], [8.239, 8.514, 22.667], [9.697, 5.022, 17.138], [1.23, 5.793, 22.859], [9.981, 9.929, 23.152], [1.232, 8.514, 22.666], [1.38, 2.877, 20.685], [8.282, 6.705, 19.29], [9.984, 8.561, 24.629], [2.979, 8.563, 24.622], [8.229, 2.018, 24.244], [2.978, 3.315, 24.614], [7.364, 8.56, 15.843], [6.524, 5.66, 19.289], [9.978, 3.314, 24.619], [4.729, 0.544, 22.855], [8.206, 9.521, 19.092], [4.157, 0.148, 16.711], [4.981, 9.525, 18.995], [2.892, 4.416, 20.854], [4.745, 8.235, 20.555], [3.151, 5.716, 19.105], [4.731, 5.797, 22.851], [1.159, 6.598, 18.971], [6.477, 3.314, 24.61], [1.096, 3.606, 18.741], [2.978, 9.931, 23.148], [6.583, 0.356, 19.345], [2.984, 6.12, 24.667], [6.466, 4.386, 20.999], [8.232, 0.541, 22.86], [10.028, 4.334, 20.93], [10.215, 1.764, 20.572], [6.348, 1.854, 20.746], [2.979, 0.874, 24.67], [8.12, 4.27, 19.073], [1.227, 0.542, 22.861], [4.727, 3.271, 22.656], [6.479, 9.932, 23.148], [8.201, 1.538, 19.126], [6.481, 6.121, 24.667], [4.507, 7.491, 15.01], [8.235, 3.265, 22.658], [8.232, 5.794, 22.855], [9.817, 0.286, 19.247], [4.695, 2.997, 20.466], [4.728, 2.02, 24.24], [4.732, 7.267, 24.246], [9.98, 6.119, 24.672], [9.981, 4.68, 23.144], [9.419, 7.783, 17.201], [1.231, 7.266, 24.25], [10.058, 7.076, 20.844], [6.482, 8.563, 24.619], [3.02, 7.075, 20.649], [4.73, 8.519, 22.663], [6.477, 0.874, 24.668], [1.226, 8.191, 20.508], [1.176, 7.707, 16.786], [8.359, 5.444, 12.609], [2.968, 9.583, 20.736], [5.271, 2.31, 15.91], [1.355, 3.252, 16.305], [2.602, 5.58, 17.072], [8.125, 7.435, 16.467], [8.756, 6.468, 15.262], [6.549, 0.415, 17.164], [2.984, 8.578, 17.607], [1.01, 9.579, 18.88], [10.37, 1.637, 17.636], [1.119, 2.483, 17.617], [5.252, 1.222, 16.96], [9.69, 5.184, 15.635], [9.184, 4.193, 14.653], [7.023, 6.585, 17.19], [1.605, 2.105, 11.512], [0.72, 5.596, 15.316], [3.03, 1.82, 20.495], [2.292, 1.572, 17.914], [4.824, 3.344, 13.886], [2.982, 8.469, 13.078], [5.2, 8.378, 16.776]]}, "structure_after_r2SCAN": {"cell_angstrom": [10.5, 10.5, 30.0], "elements": "O O O Si O O Si O O Si Si Si O O Si Si O Si O Si O Si Si Si O O Si O Si O O O Si Si O O Si O O Si O O Si O O O O O O O O O O Si O Si Si O O Si O O O O O O O O Si O O O O O O O Hf Hf Hf Hf Hf Hf O Hf O Hf O O O O Hf O Hf O O O Hf O O Hf O O O O O O Hf Hf O O O O Hf Hf O O O O O O O O O O Hf O O O O O Hf Hf Hf Hf O Hf O Hf O O O O O Hf Gd Gd O O O O P O O O O O P P P O O O O O O Gd O Gd", "tags": "100100001000001110111101111100100010100001000010111100110001100001110101211222212111111212221122221122111111212121212111212221212211222212121221111111111111111111111111", "positions_angstrom": [[1.23, 10.54, 12.966], [1.394, 6.51, 7.583], [8.62, 4.161, 5.326], [0.616, 6.786, 11.21], [8.257, 10.079, 8.866], [5.277, 7.773, 5.798], [3.845, 8.242, 6.366], [9.301, 0.424, 6.764], [5.608, 8.665, 12.819], [4.896, 7.31, 9.076], [1.675, 0.043, 8.952], [8.517, 4.153, 8.454], [9.757, 8.275, 7.497], [2.667, 0.768, 7.914], [8.512, 0.097, 10.453], [7.479, 3.042, 10.819], [6.938, 3.662, 12.218], [6.628, 7.547, 6.652], [4.401, 5.949, 9.801], [1.005, 0.641, 11.498], [3.903, 2.105, 9.931], [6.46, 8.421, 11.448], [4.367, 3.67, 6.369], [4.33, 7.784, 13.29], [10.055, 0.071, 10.994], [10.285, 5.616, 11.888], [2.167, 4.715, 15.518], [0.556, 8.105, 12.15], [2.022, 5.938, 6.201], [6.277, 7.185, 8.218], [7.471, 9.678, 11.262], [3.202, 4.806, 6.234], [3.911, 0.792, 6.904], [8.727, 9.536, 7.415], [6.392, 2.706, 9.723], [3.847, 7.892, 7.97], [1.47, 8.945, 13.201], [3.892, 2.138, 5.946], [4.679, 3.568, 7.958], [0.535, 7.675, 8.304], [0.061, 2.708, 6.495], [3.259, 4.409, 14.458], [7.195, 4.681, 5.996], [7.486, 8.92, 6.584], [1.434, 8.998, 8.548], [0.747, 5.16, 5.484], [1.118, 8.648, 14.718], [3.81, 9.864, 6.123], [0.023, 7.12, 9.73], [8.211, 1.632, 10.969], [7.298, 7.067, 11.605], [3.973, 1.861, 12.584], [7.202, 4.192, 7.534], [10.064, 4.243, 6.145], [5.314, 8.35, 10.258], [3.596, 5.696, 11.198], [5.148, 2.332, 8.886], [7.341, 6.294, 5.935], [0.371, 0.977, 8.75], [3.19, 2.488, 11.326], [2.103, 10.47, 10.488], [2.702, 7.331, 5.611], [9.688, 4.899, 7.597], [8.979, 2.593, 8.57], [5.714, 4.137, 5.518], [2.158, 6.34, 11.008], [3.538, 4.108, 11.537], [8.26, 4.362, 10.09], [9.943, 1.676, 7.619], [4.382, 6.328, 12.485], [5.21, 1.019, 7.9], [5.097, 1.795, 18.177], [10.056, 0.926, 24.275], [10.027, 9.683, 20.625], [4.858, 4.484, 18.656], [1.307, 3.319, 22.259], [3.059, 4.736, 22.74], [1.306, 2.074, 23.847], [8.312, 7.318, 23.85], [9.959, 5.614, 18.98], [6.559, 4.738, 22.739], [8.273, 3.055, 20.158], [4.921, 6.982, 18.442], [8.349, 8.266, 20.251], [6.506, 7.157, 20.401], [3.078, 10.343, 18.342], [6.6, 9.688, 20.683], [8.318, 8.568, 22.267], [9.868, 5.21, 16.865], [1.308, 5.847, 22.46], [10.059, 9.983, 22.753], [1.31, 8.568, 22.266], [1.486, 2.913, 20.299], [8.382, 6.77, 18.936], [10.062, 8.615, 24.229], [3.058, 8.617, 24.223], [8.308, 2.072, 23.845], [3.056, 3.369, 24.215], [7.429, 8.586, 15.407], [6.628, 5.75, 18.901], [10.057, 3.368, 24.22], [4.807, 0.598, 22.456], [8.258, 9.593, 18.714], [4.136, 0.262, 16.451], [5.02, 9.653, 18.718], [2.969, 4.471, 20.462], [4.827, 8.293, 20.19], [3.263, 5.803, 18.764], [4.81, 5.851, 22.452], [1.254, 6.632, 18.715], [6.556, 3.368, 24.211], [1.059, 3.664, 18.401], [3.056, 9.985, 22.749], [6.658, 0.43, 19.015], [3.063, 6.174, 24.268], [6.564, 4.455, 20.612], [8.31, 0.595, 22.46], [10.086, 4.376, 20.588], [10.345, 1.799, 20.17], [6.433, 1.932, 20.398], [3.058, 0.928, 24.271], [8.212, 4.341, 18.696], [1.306, 0.596, 22.462], [4.805, 3.324, 22.256], [6.557, 9.986, 22.748], [8.274, 1.603, 18.792], [6.56, 6.174, 24.267], [4.379, 7.542, 14.876], [8.314, 3.319, 22.258], [8.31, 5.848, 22.456], [9.876, 0.34, 18.861], [4.796, 3.068, 20.082], [4.806, 2.074, 23.841], [4.811, 7.321, 23.846], [10.058, 6.173, 24.272], [10.059, 4.734, 22.744], [9.466, 7.924, 16.843], [1.31, 7.32, 23.851], [10.128, 7.152, 20.502], [6.561, 8.616, 24.22], [3.125, 7.148, 20.305], [4.809, 8.573, 22.264], [6.555, 0.928, 24.269], [1.307, 8.237, 20.16], [1.263, 7.717, 16.534], [8.327, 5.494, 12.508], [3.016, 9.642, 20.428], [5.367, 2.354, 15.64], [1.42, 3.285, 15.984], [2.636, 5.592, 16.802], [8.212, 7.523, 16.096], [8.871, 6.512, 14.936], [6.531, 0.388, 16.854], [3.062, 8.616, 17.418], [1.062, 9.634, 18.557], [10.409, 1.666, 17.254], [1.134, 2.538, 17.289], [5.28, 1.278, 16.673], [9.805, 5.243, 15.357], [9.24, 4.175, 14.512], [7.123, 6.673, 16.842], [1.558, 2.202, 11.412], [0.817, 5.618, 14.976], [3.149, 1.88, 20.175], [2.298, 1.656, 17.696], [4.952, 3.358, 13.619], [3.001, 8.566, 12.846], [5.302, 8.507, 16.495]]}, "run_times": ["melt and quench of 2 cells with the learned potential PET-MAD, 64 runs (168 atoms): 2,026 to 5,715 s each on 4 vCPUs (AMD EPYC, Intel Xeon).", "r²SCAN relaxation in VASP, 127 runs (168 atoms): 1,042 to 12,945 s each on 16 vCPUs (AMD EPYC, Intel Xeon).", "HSE06 single point in VASP, 4 runs (168 atoms): 2,112 to 3,821 s each on 16 vCPUs (AMD EPYC)."]}